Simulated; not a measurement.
{"material": "amorphous SiO₂/largely crystalline HfO₂ with an oxide layer of 50% Ag and 50% Tl", "family": "dipole layers between amorphous silica and largely crystalline hafnia", "design": {"dopant": "Ag", "codopant": "Tl", "share": 50}, "added_cations_1e14_per_cm2": {"Ag": 3.63, "Tl": 3.63}, "method": "Learned potentials made this structure. NEP89 quenched the two films, and PET-MAD relaxed them, and then, with every mass set to 25 u, melted the middle of the stack at 5000 K, held it at 3200 K for 4.5 ps, cooled it to 1400 K in 9 ps and then to 100 K, and relaxed it. r²SCAN at 500 eV (PAW, Γ point, dipole correction) then relaxed it for up to 12 steps, towards 0.12 eV/Å. Atoms tagged 0 stayed where the potentials put them, and those tagged 2 moved as one body. The undoped stacks' and crystalline oxides' values were calculated beforehand in the DFT code, with the same PAW files. A threshold shift is the vacuum step of a blank, which is the same stack with a layer of HfO₂, less this stack's.", "check_against_measurements": "This method missed its check: for six elements, differences between mean shifts were 0.32 V off, where 0.25 was allowed and predicting no change gives 0.44. That supports a large change's direction, and not its size. The other quantities are unchecked. No measured shift was compared for Ag. No measured shift was compared for Tl.", "limits": "There is no silicon channel, gate metal or fixed charge, and the layer was put at the interface by hand. The potentials have no explicit long-range electrostatics. PET-MAD's energies favour large dipoles more than r²SCAN's do, so it probably exaggerates differences between layers. The slab's free faces can set its gap. The melt's height is fixed by an assumed volume for each oxide, which the added thickness mostly repeats.", "note": "This is one small glass. Its step scatters from glass to glass by 0.6 to 1.2 V, depending on the layer, so only the mean of many is a prediction. A state's shares are as the DFT code divides it among the atoms, and another division would give other shares.", "zero_of_the_shifts": "The blank only adds HfO₂ to HfO₂, which should shift nothing, yet its vacuum step lies 0.26 ± 0.05 V from that of the stack with no layer, for an unknown cause. So the zero of these shifts is unsure by about that much, and those from the blank were mostly more negative than the measured ones.", "threshold_shift_of_all_cells_V": {"mean": -0.949, "standard_error": 0.081, "cells": 123, "mean_from_the_stack_with_no_layer": -0.672}, "r2SCAN": {"vacuum_step_hafnia_less_silica_eV": -0.957, "slab_gap_eV": 2.634, "highest_filled_state_shares": {"Si": 0.02, "O": 0.59, "Hf": 0.03, "Tl": 0.32, "Ag": 0.05}, "lowest_empty_state_shares": {"Si": 0.03, "O": 0.4, "Hf": 0.05, "Tl": 0.05, "Ag": 0.48}, "threshold_shift_V": -0.462, "largest_force_left_eV_per_angstrom": 0.079, "dopants": {"Ag": {"effective_coordination_number": 2.87, "oxygen_bond_angstrom": 2.323, "share_of_its_oxygens_on_Si": 0.89, "share_of_its_oxygens_on_Hf": 0.33}, "Tl": {"effective_coordination_number": 3.98, "oxygen_bond_angstrom": 2.594, "share_of_its_oxygens_on_Si": 0.78, "share_of_its_oxygens_on_Hf": 0.33}}, "Si_O_Si_bridges": 43, "oxygens_on_one_Si": 11, "O_O_bonds": 0}, "structure_from_the_learned_potentials": {"cell_angstrom": [10.5, 10.5, 29.0], "elements": "Si O O Si Si Si Si O O Si Si O Si O O O O O O Si O O Si O O O O Si O Si O Si O O O O O O Si O O O Si O Si O Si Si O Si O Si Si O O Si O O O O O O O Si O Si O O O O O O O O O Hf Hf Hf O O O Hf O Hf O Hf O Hf Hf Hf O O O Hf O O Hf Hf O O Hf Hf O O O Hf O O Hf O O Hf O O O O O Hf Hf O O Hf O O Hf O O Hf Hf O O O O O O O O O O O Hf O O O Tl O Ag Ag O Tl Tl O O Tl Ag Ag", "tags": "000110000011010101110110011001011111011101001111100011011110010010101010121212222212222122112112112121211122111211212122112212222111211211211122111111111111", "positions_angstrom": [[0.76, 0.581, 5.977], [4.452, 4.374, 8.143], [8.65, 3.185, 6.866], [3.155, 1.596, 14.215], [9.636, 3.978, 10.646], [4.683, 7.5, 6.677], [5.706, 1.906, 6.07], [0.191, 9.733, 6.684], [2.17, 0.05, 5.325], [8.631, 1.666, 6.277], [6.387, 7.309, 10.783], [4.938, 6.778, 10.333], [9.533, 9.768, 7.826], [9.991, 3.389, 14.906], [4.379, 6.017, 6.064], [0.592, 3.536, 11.047], [1.183, 1.844, 6.902], [1.781, 0.858, 10.798], [8.433, 2.919, 10.965], [8.368, 1.593, 11.885], [5.341, 3.475, 5.805], [5.704, 10.198, 9.432], [8.321, 5.864, 12.67], [3.704, 10.429, 7.58], [3.813, 7.754, 8.033], [4.466, 0.52, 11.615], [1.487, 6.713, 12.222], [9.352, 4.511, 7.47], [2.787, 3.875, 6.166], [3.035, 3.725, 16.459], [4.206, 8.718, 5.686], [8.414, 3.297, 14.461], [10.284, 10.031, 9.286], [7.931, 4.561, 13.544], [8.279, 1.954, 13.477], [7.086, 0.719, 11.497], [7.197, 1.58, 5.527], [6.218, 8.794, 11.435], [3.298, 4.147, 9.32], [6.956, 6.433, 11.999], [8.646, 0.603, 7.52], [3.566, 3.444, 10.776], [1.56, 3.396, 7.114], [2.054, 3.38, 8.659], [3.593, 7.134, 9.529], [1.894, 0.676, 14.758], [1.975, 8.184, 11.857], [3.271, 1.641, 11.088], [2.745, 8.207, 10.393], [7.62, 7.162, 7.825], [9.89, 1.242, 5.284], [4.726, 0.668, 8.61], [5.817, 10.33, 11.06], [2.922, 2.124, 12.706], [8.622, 8.436, 7.822], [0.408, 0.018, 10.744], [7.293, 7.063, 9.429], [3.783, 1.538, 9.511], [3.386, 2.878, 15.152], [9.582, 4.357, 9.066], [0.354, 4.46, 6.835], [0.641, 9.116, 11.583], [4.675, 0.869, 5.35], [4.265, 4.461, 6.519], [9.718, 0.72, 11.617], [3.661, 10.243, 5.954], [2.785, 5.717, 9.533], [8.454, 5.859, 7.241], [2.85, 8.839, 13.022], [5.608, 1.663, 7.687], [9.233, 5.392, 11.393], [6.298, 7.531, 6.938], [4.204, 3.686, 17.575], [6.553, 1.545, 23.714], [4.361, 0.542, 14.472], [5.115, 1.544, 22.188], [3.176, 9.466, 14.808], [10.37, 5.039, 22.184], [6.227, 10.293, 21.901], [8.998, 5.038, 23.652], [3.701, 6.799, 21.709], [10.365, 1.543, 22.185], [2.331, 4.825, 19.587], [5.112, 8.545, 22.194], [3.699, 10.297, 21.706], [7.7, 10.292, 23.286], [8.959, 3.284, 21.701], [3.458, 6.665, 19.67], [7.703, 6.791, 23.286], [7.704, 3.288, 23.284], [4.544, 10.007, 17.974], [7.513, 8.246, 19.571], [3.742, 8.549, 23.666], [0.706, 4.988, 18.383], [7.318, 9.836, 17.721], [8.953, 6.794, 21.701], [3.448, 10.435, 19.556], [8.55, 10.231, 19.273], [1.301, 8.544, 23.713], [7.702, 5.002, 19.222], [2.45, 6.794, 23.29], [8.598, 3.226, 19.647], [6.236, 3.292, 21.893], [10.148, 1.517, 20.049], [10.002, 10.422, 17.849], [3.859, 3.324, 19.59], [0.987, 3.291, 21.893], [6.559, 5.04, 23.714], [0.757, 1.598, 18.398], [2.374, 1.862, 19.55], [4.63, 6.947, 17.972], [2.452, 3.291, 23.287], [2.369, 8.541, 19.718], [1.922, 10.411, 18.127], [0.979, 6.793, 21.9], [4.869, 8.53, 20.094], [0.977, 10.294, 21.9], [8.755, 6.683, 19.61], [2.448, 10.295, 23.29], [8.994, 8.544, 23.656], [7.5, 3.263, 15.765], [5.867, 8.613, 18.347], [3.743, 1.544, 23.662], [3.708, 3.29, 21.705], [3.277, 6.974, 16.469], [6.228, 6.794, 21.902], [1.306, 5.041, 23.713], [10.364, 8.544, 22.186], [5.119, 5.041, 22.189], [9.981, 6.651, 17.991], [1.662, 3.303, 17.247], [10.096, 8.582, 19.88], [8.95, 10.294, 21.699], [4.814, 5.092, 20.107], [4.815, 1.558, 20.051], [6.554, 8.543, 23.716], [10.166, 5.068, 20.099], [4.476, 8.078, 15.396], [1.301, 1.547, 23.715], [9.096, 6.912, 13.601], [0.937, 8.627, 18.299], [2.73, 5.203, 15.816], [3.747, 5.042, 23.658], [8.993, 1.538, 23.659], [6.076, 1.41, 16.735], [1.908, 8.445, 16.171], [0.579, 5.709, 14.123], [2.625, 4.848, 12.261], [7.654, 1.555, 19.328], [0.154, 6.883, 9.736], [7.023, 5.388, 16.59], [9.937, 3.314, 18.165], [1.982, 6.722, 18.088], [9.36, 9.154, 14.047], [0.597, 3.082, 13.105], [10.351, 1.212, 15.581]]}, "structure_after_r2SCAN": {"cell_angstrom": [10.5, 10.5, 29.0], "elements": "Si O O Si Si Si Si O O Si Si O Si O O O O O O Si O O Si O O O O Si O Si O Si O O O O O O Si O O O Si O Si O Si Si O Si O Si Si O O Si O O O O O O O Si O Si O O O O O O O O O Hf Hf Hf O O O Hf O Hf O Hf O Hf Hf Hf O O O Hf O O Hf Hf O O Hf Hf O O O Hf O O Hf O O Hf O O O O O Hf Hf O O Hf O O Hf O O Hf Hf O O O O O O O O O O O Hf O O O Tl O Ag Ag O Tl Tl O O Tl Ag Ag", "tags": "000110000011010101110110011001011111011101001111100011011110010010101010121212222212222122112112112121211122111211212122112212222111211211211122111111111111", "positions_angstrom": [[0.76, 0.581, 5.977], [4.452, 4.374, 8.143], [8.65, 3.185, 6.866], [3.179, 1.554, 14.216], [9.632, 3.945, 10.638], [4.683, 7.5, 6.677], [5.706, 1.906, 6.07], [0.191, 9.733, 6.684], [2.17, 0.05, 5.325], [8.631, 1.666, 6.277], [6.388, 7.275, 10.772], [4.939, 6.755, 10.315], [9.533, 9.768, 7.826], [10.026, 3.336, 14.871], [4.379, 6.017, 6.064], [0.584, 3.483, 11.026], [1.183, 1.844, 6.902], [1.786, 0.838, 10.802], [8.427, 2.886, 10.943], [8.367, 1.567, 11.872], [5.341, 3.475, 5.805], [5.706, 10.186, 9.417], [8.326, 5.828, 12.655], [3.704, 10.429, 7.58], [3.813, 7.754, 8.033], [4.47, 0.474, 11.603], [1.408, 6.688, 12.192], [9.352, 4.511, 7.47], [2.787, 3.875, 6.166], [3.044, 3.699, 16.447], [4.206, 8.718, 5.686], [8.446, 3.262, 14.449], [10.285, 10.032, 9.28], [7.955, 4.527, 13.534], [8.274, 1.93, 13.459], [7.092, 0.685, 11.484], [7.197, 1.58, 5.527], [6.229, 8.762, 11.415], [3.298, 4.143, 9.32], [6.959, 6.392, 11.982], [8.646, 0.603, 7.52], [3.565, 3.44, 10.776], [1.56, 3.396, 7.114], [2.054, 3.38, 8.659], [3.59, 7.124, 9.524], [1.91, 0.644, 14.741], [1.949, 8.146, 11.847], [3.281, 1.615, 11.091], [2.74, 8.185, 10.398], [7.62, 7.162, 7.825], [9.89, 1.242, 5.284], [4.726, 0.668, 8.61], [5.824, 10.297, 11.046], [2.953, 2.092, 12.706], [8.622, 8.436, 7.822], [0.414, 0.004, 10.739], [7.299, 7.042, 9.424], [3.791, 1.536, 9.516], [3.418, 2.822, 15.167], [9.582, 4.357, 9.066], [0.354, 4.46, 6.835], [0.63, 9.098, 11.571], [4.675, 0.869, 5.35], [4.265, 4.461, 6.519], [9.724, 0.701, 11.616], [3.661, 10.243, 5.954], [2.776, 5.712, 9.519], [8.454, 5.859, 7.241], [2.819, 8.772, 13.027], [5.608, 1.663, 7.687], [9.238, 5.357, 11.385], [6.298, 7.531, 6.938], [4.208, 3.672, 17.569], [6.545, 1.539, 23.707], [4.384, 0.497, 14.459], [5.107, 1.538, 22.181], [3.192, 9.424, 14.799], [10.363, 5.033, 22.177], [6.22, 10.287, 21.894], [8.99, 5.032, 23.645], [3.694, 6.793, 21.701], [10.357, 1.538, 22.178], [2.339, 4.811, 19.575], [5.105, 8.539, 22.186], [3.692, 10.291, 21.698], [7.693, 10.286, 23.279], [8.952, 3.278, 21.693], [3.47, 6.644, 19.659], [7.695, 6.786, 23.279], [7.696, 3.283, 23.277], [4.542, 9.991, 17.954], [7.515, 8.223, 19.555], [3.734, 8.543, 23.659], [0.713, 4.977, 18.375], [7.323, 9.832, 17.72], [8.945, 6.788, 21.694], [3.459, 10.421, 19.546], [8.555, 10.221, 19.257], [1.293, 8.538, 23.706], [7.723, 4.989, 19.202], [2.443, 6.788, 23.283], [8.61, 3.213, 19.638], [6.228, 3.286, 21.886], [10.156, 1.517, 20.041], [10.012, 10.423, 17.838], [3.861, 3.309, 19.584], [0.979, 3.286, 21.886], [6.551, 5.034, 23.706], [0.763, 1.593, 18.389], [2.382, 1.859, 19.524], [4.639, 6.93, 17.96], [2.444, 3.286, 23.28], [2.376, 8.52, 19.712], [1.928, 10.398, 18.138], [0.972, 6.788, 21.893], [4.878, 8.54, 20.081], [0.97, 10.289, 21.892], [8.766, 6.674, 19.599], [2.44, 10.289, 23.283], [8.986, 8.538, 23.649], [7.554, 3.24, 15.767], [5.868, 8.602, 18.334], [3.736, 1.538, 23.655], [3.701, 3.284, 21.697], [3.286, 6.94, 16.461], [6.22, 6.789, 21.895], [1.299, 5.035, 23.706], [10.357, 8.538, 22.179], [5.112, 5.035, 22.182], [9.991, 6.627, 17.967], [1.664, 3.29, 17.222], [10.097, 8.568, 19.869], [8.942, 10.288, 21.692], [4.814, 5.082, 20.099], [4.816, 1.547, 20.038], [6.546, 8.537, 23.709], [10.18, 5.072, 20.091], [4.481, 8.042, 15.385], [1.293, 1.541, 23.707], [9.109, 6.881, 13.578], [0.957, 8.61, 18.297], [2.758, 5.174, 15.784], [3.739, 5.037, 23.651], [8.986, 1.533, 23.652], [6.065, 1.411, 16.716], [1.928, 8.431, 16.16], [0.511, 5.575, 14.112], [2.549, 4.833, 12.224], [7.668, 1.55, 19.318], [0.143, 6.858, 9.719], [7.102, 5.372, 16.578], [9.949, 3.308, 18.162], [2.0, 6.706, 18.08], [9.447, 9.102, 14.007], [0.645, 2.946, 13.081], [10.33, 1.114, 15.57]]}, "run_times": ["melt and quench of 2 cells with the learned potential PET-MAD, 64 runs (156 atoms): 1,989 to 6,281 s each on 4 vCPUs (AMD EPYC, Intel Xeon).", "r²SCAN relaxation, 124 runs (156 atoms): 122 to 889 s each on 16 vCPUs (AMD EPYC, Intel Xeon).", "HSE06 single point, 4 runs (156 atoms): 450 to 810 s each on 16 vCPUs (AMD EPYC, Intel Xeon)."]}